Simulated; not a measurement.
{"formula": "KGeON", "space_group": "Pca2_1", "property": "piezoelectric response", "method": {"name": "r²SCAN, from the Berry phases and stresses of strained cells, the Born charges and the vibrations at Γ, at 0 K", "program": "dft", "known_error": "In our tests of r²SCAN on three crystals like wurtzite, d₃₃ was 2 to 20% from the measured one, and a soft crystal's coefficients, or those whose electrons' and atoms' parts largely cancel, can be much further off."}, "notes": ["The coefficients are the independent ones of one domain, in Voigt's notation, with x along a and y in the plane of a and b. e is for a held strain, and d for a free crystal. Both change sign in the inverted crystal.", "The remaining notes are on the crystal's structure and ground state.", "The gap in r²SCAN is typically 20 to 30% too narrow, by our tests."], "values": {"largest_longitudinal_e_C_per_m2": 0.1, "largest_longitudinal_d_pC_per_N": 1.6, "largest_shear_d_pC_per_N": 2.9, "size_of_hydrostatic_d_pC_per_N": 0.5, "largest_longitudinal_g_mV_m_per_N": 27.9, "largest_thickness_coupling_k2_percent": 0.1, "largest_shear_thickness_coupling_k2_percent": 0.5, "largest_clamped_film_e31f_C_per_m2": 0.18, "largest_harvesting_figure_GPa": 0.48, "e_C_per_m2": {"e15": 0.04, "e24": -0.07, "e31": 0.04, "e32": -0.16, "e33": 0.09}, "d_pC_per_N": {"d15": 0.6, "d24": -2.5, "d31": 0.8, "d32": -2.0, "d33": 0.7}, "elastic_constants_GPa": {"C11": 151, "C12": 56.6, "C13": 38.2, "C22": 116, "C23": 46.0, "C33": 207, "C44": 26.6, "C55": 60.9, "C66": 18.1}}, "structure": {"cell": {"a": 5.744, "b": 8.073, "c": 5.23}, "sites": [["K", "4a", 0.0461, 0.1372, 0], ["Ge", "4a", 0.091, 0.5949, 0.0302], ["O", "4a", 0.0295, 0.8044, 0.9964], ["N", "4a", 0.127, 0.5413, 0.3748]], "relaxed_in": "r²SCAN", "starting_structure": "a calculated one from the Materials Project"}, "ground_state": {"method": "r²SCAN", "program": "dft", "energy_above_hull_meV_per_atom": 0, "magnetic_order": "none"}, "notes_on_the_results": {"notes": ["The longitudinal e is largest in size along (x, y, z) = (0.00, 0.86, 0.50), at −0.10 C/m². Of that, +0.06 comes from the electrons with the atoms held, and −0.16 from the atoms' shifts, to which the vibration at 182 cm⁻¹ (75% K and 13% Ge, by kinetic energy) gives −0.09.", "A plate's most nearly longitudinal thickness vibration has a coupling k² of up to 0.1%, with the plate's normal along (x, y, z) = (0.00, 0.89, 0.46). Along it, the static permittivity with the cell held is 6.5, and the stiffness against stretching is 115 GPa. A shear thickness vibration's k² is up to 0.5%, with the normal along (x, y, z) = (0.00, 0.55, 0.83). Its motion is along (x, y, z) = (0.00, 0.96, −0.29), with an e of 0.11 C/m² in size and a stiffness at zero field of 43.7 GPa. The static permittivity along that normal is 7.0.", "In a film that its substrate holds in the plane, the transverse coefficient e₃₁,f, which is the charge on its faces for a stretch in the plane, is up to 0.18 C/m² in size, with the film's normal along c. With that normal, e₃₁,f is −0.18 C/m² for a stretch along (x, y, z) = (0.00, 1.00, 0.00), against +0.02 for one across that. Of the −0.18, +0.18 comes from the electrons with the atoms held, and −0.36 from the atoms' shifts, to which the vibration at 338 cm⁻¹ (45% N, 33% O and 21% Ge, by kinetic energy) gives −0.21. The harvesting figure e₃₁,f²/ε is up to 0.48 GPa, with the normal along c, where the film's relative permittivity is 7.3.", "In size, the largest longitudinal d is 1.6 pC/N, along (x, y, z) = (0.00, 0.84, 0.54). The largest voltage coefficient g of a plate with electrodes on its faces, which is d over the free crystal's permittivity, both along its normal, is 27.9 mV m/N, along (x, y, z) = (0.00, 0.85, 0.52). The largest shear coefficient of any cut is 2.9 pC/N in size, with the field along c, and the shear in the plane normal to the field. The hydrostatic coefficient, which is the polarisation that an equal pressure on all sides gives, is 0.5 pC/N in size. For a field along the polar axis, in whichever sense gives the larger result, the least of the three principal strain coefficients is −0.8 pC/N. That is no further from zero than its error of 0.8 pC/N, so its sign isn't settled."]}, "run_times": {"this_property": ["r²SCAN DFPT Γ-point phonons, permittivity and Born charges with their ground state (16 atoms, 36 k-points, further k-points of its own for the field's response): 3.5 min on 4 vCPUs (Intel Xeon Platinum 8375C).", "r²SCAN single point with Berry-phase polarisation, 7 runs (16 atoms, 75 k-points): 14 to 23 s each on 4 vCPUs, summing to 2.4 min.", "Together these used 23 vCPU-minutes."]}}